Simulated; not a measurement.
{"formula": "VFe4Pd15", "space_group": "P4/mmm", "property": "magnetic ground state among collinear orders", "method": {"name": "r²SCAN", "program": "dft", "known_error": "On metals of V to Ni other than oxides and halides in our tests, it told rightly whether a magnet has a net moment or is an antiferromagnet in 82 of 96, made strong magnets' net moments 14% too large on average, and gave moments to 13 of 22 that have no magnetic order. Its competing phases and elements may have used any of our builds. Put on one zero, their energies agreed within 0.13 meV per atom in nine of ten, but about one magnetic run in fifty ended in another state."}, "notes": ["The moments are spins alone, and a site's is that within a sphere whose radius is about 0.4 of its atom's shortest bond.", "A label such as Fe1 counts that element's sites, in the structure's order.", "Moments that are too large can reverse the polarisation's sign, as they do in iron.", "r²SCAN puts the magnetic metals Cr, Fe and Co too low in energy beside many of their compounds, so one that has been made can seem unstable, most of all where that element is among its competing phases.", "In our tests r²SCAN made most magnetic metals' net moments too large, a few by over half. A weak moment can be several times too large, and even a large one may not be real."], "caution": "Some of these results are doubtful; see the notes after them.", "structure": {"cell": {"a": 3.858, "c": 19.37}, "sites": [["V", "1a", 0, 0, 0], ["Fe", "2g", 0, 0, 0.2008], ["Fe", "2g", 0, 0, 0.4], ["Pd", "1c", 0.5, 0.5, 0], ["Pd", "2e", 0, 0.5, 0.5], ["Pd", "2h", 0.5, 0.5, 0.2006], ["Pd", "2h", 0.5, 0.5, 0.4004], ["Pd", "4i", 0, 0.5, 0.1002], ["Pd", "4i", 0, 0.5, 0.3006]], "relaxed_in": "r²SCAN", "starting_structure": "a calculated one from the Alexandria database"}, "values": {"magnetic_order": "ferromagnetic", "kind_of_order_is_decided_in_this_method": true, "net_moment_μB_per_formula_unit": 19.3, "magnetisation_T": 0.78, "site_moments_μB": {"V": 1.57, "Fe1": 3.6, "Fe2": 3.56, "Pd2": 0.34, "Pd3": 0.3, "Pd4": 0.36, "Pd5": 0.14, "Pd6": 0.35}, "spin_polarisation_at_fermi_level_percent": -17, "list_of_orders": [{"order": "parallel spins", "energy_meV_per_magnetic_atom": 0}, {"order": "Fe opposed to V (spins opposed in none of the V–V pairs at 3.86 Å, none of the Fe1–Fe2 pairs at 3.86 Å, none of the Fe2–Fe2 pairs at 3.87 Å and all of the Fe1–V pairs at 3.89 Å)", "energy_meV_per_magnetic_atom": 22}, {"order": "spins opposed in none of the V–V pairs at 3.86 Å, none of the Fe1–Fe2 pairs at 3.86 Å, all of the Fe2–Fe2 pairs at 3.87 Å and none of the Fe1–V pairs at 3.89 Å", "energy_meV_per_magnetic_atom": 35}, {"order": "spins opposed in all of the V–V pairs at 3.86 Å, none of the Fe1–Fe2 pairs at 3.86 Å, none of the Fe2–Fe2 pairs at 3.87 Å and all of the Fe1–V pairs at 3.89 Å", "energy_meV_per_magnetic_atom": 66}]}, "ground_state": {"method": "r²SCAN", "program": "dft", "energy_above_hull_meV_per_atom": 7}, "notes_on_the_results": {"notes": ["By their coarse meshes of k-points, the list's energies can be several meV off.", "The polarisation is averaged over about 0.1 eV, and is negative since it favours the minority spin.", "This is the lowest state found from 29 collinear starts. The list's distances and energies, per V or Fe atom, are from rougher runs with fewer k-points, on the structure relaxed from parallel spins. With the two compared states relaxed and with the full k-points, the best other state lies 13.5 meV per V or Fe atom higher. The list leaves out further states, from +41 up."]}}